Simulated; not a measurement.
{"formula": "SnV4O12", "space_group": "C2", "property": "quasiparticle band gap", "method": {"name": "G₀W₀ from r²SCAN with the DFT code's correction for the incomplete basis, without phonons or spin–orbit coupling, but for the values that name the coupling", "program": "The DFT code, with the basis correction from", "known_error": "In our tests on 28 compounds of Ti, V or Cr, G₀W₀ from r²SCAN with the basis correction and the self-energy's diagonal alone missed 9 measured band gaps by 0.3 eV on average (by 6% in the median) and by 0.9 at worst, and was too wide in 7 and too narrow in 2. It lay from 0.27 eV below to 2.61 eV above the 19 measured optical gaps, which excitons can lower, and differed from them by 32% in the median. Spin–orbit coupling was included in 24 of those tests."}, "notes": ["For the gap with spin–orbit coupling, each band edge is moved as the coupling moves it in r²SCAN.", "Excitons absorb light below this gap: by some tens of meV in a covalent semiconductor, by up to several tenths of an eV in an oxide, and by 1 to 4 eV where molecular ions or separate groups, such as NO₂⁻ or VO₄³⁻, hold them.", "Coordinates of k are in the reciprocal axes of the conventional cell."], "caution": "Some of these results are doubtful; see the notes after them.", "values": {"band_gap_eV": 4.67, "gap_type": "indirect", "valence_top_at": "Γ", "conduction_bottom_at": "zone-boundary point k = (0.5, 0.5, 0)", "least_direct_gap_eV": 4.73, "least_direct_gap_at": "near k = (0, 0.5, 0)", "numerical_error_eV": 0.25, "quasiparticle_weight_at_valence_top": 0.72, "quasiparticle_weight_at_conduction_bottom": 0.74, "gap_between_the_same_states_in_r²SCAN_eV": 3.07, "gap_between_the_same_states_with_bare_exchange_eV": 15.1, "band_gap_with_spin_orbit_eV": 4.67, "gap_type_with_spin_orbit": "indirect, but nearly direct", "least_direct_gap_with_spin_orbit_eV": 4.72}, "structure": {"cell": {"a": 10.219, "b": 8.897, "c": 5.867, "beta": 110}, "sites": [["Sn", "2a", 0, -0.0071, 0], ["V", "4c", 0.1966, 0.3287, 0.9781], ["V", "4c", 0.209, 0.5084, 0.4951], ["O", "4c", 0.1163, -0.0001, 0.3557], ["O", "4c", 0.1297, 0.8295, 0.9466], ["O", "4c", 0.1349, 0.4262, 0.7041], ["O", "4c", 0.1332, 0.1519, 0.9425], ["O", "4c", 0.1496, 0.4215, 0.198], ["O", "4c", 0.1667, 0.6805, 0.4633]], "relaxed_in": "r²SCAN", "starting_structure": "a calculated one from the Materials Project"}, "ground_state": {"method": "r²SCAN", "program": "dft", "energy_above_hull_meV_per_atom": 38, "band_gap_eV": 3.05, "band_gap_with_spin_orbit_eV": 3.05, "magnetic_order": "none"}, "notes_on_the_results": {"notes": ["In r²SCAN the conduction-band bottom is at a point near k = (0.81, 0.04, −0.15), where G₀W₀'s band is too near its own bottom to tell which is lower.", "On 24 k-points, with the screening and the empty bands cut off at 100 eV, G₀W₀'s gap is an unconverged 4.95 eV between the final edge states. Extrapolating the mesh, from 12 and 24 points, changes that by −0.01 eV. The DFT code's own correction for the incomplete basis, taken from two further runs on that finer mesh, one without it and one with it and with the program's own choice of bands and screening cutoff, changes it by −0.27 eV. The numerical error is about ±0.25 eV, mostly from the basis. The basis's share of that error isn't measured for this crystal, but is taken as 40% of the correction, and at least 0.25 eV.", "The compact d levels of V converge very slowly with the basis in GW, so where they form a band edge, the gap rests on the DFT code's correction for that basis, and may be off by a few tenths of an eV. Its accuracy isn't established for V, where the error may be larger.", "Spin–orbit coupling changes r²SCAN's gap by under 0.02 eV.", "As is usual, this G₀W₀ takes only the self-energy's diagonal, and linearises the quasiparticle equation. The weights Z are from the runs without the basis correction.", "The DFT code gives the quasiparticle levels and their correction for the basis, and our own scripts extrapolate them in k-points and interpolate them onto a denser mesh of k-points."]}, "run_times": {"this_property": ["G₀W₀@r²SCAN quasiparticle energies with their ground state (17 atoms, 12 k-points, 638 bands, 100 eV screening cutoff): 61 s on 4 vCPUs (AMD EPYC).", "G₀W₀@r²SCAN quasiparticle energies with their ground state (17 atoms, 24 k-points, 638 bands, 100 eV screening cutoff): 44 s on 16 vCPUs (AMD EPYC).", "r²SCAN single point with band energies, 2 runs (17 atoms, 36 k-points): 12 s (bands at 3 k-points) and 14 s (bands at 9 k-points) on 4 vCPUs (AMD EPYC).", "G₀W₀@r²SCAN quasiparticle energies without the basis correction, with their ground state (17 atoms, 24 k-points, 638 bands, 100 eV screening cutoff): 7.3 min on 4 vCPUs (Intel Xeon).", "G₀W₀@r²SCAN quasiparticle energies with the basis correction, with their ground state (17 atoms, 24 k-points, 432 bands, 101 eV screening cutoff): 6.8 min on 4 vCPUs (Intel Xeon).", "r²SCAN+SOC single point with band energies (17 atoms, 36 k-points, with a search for the band edges over many further k-points): 22 s on 16 vCPUs (AMD EPYC).", "Together these used 80 vCPU-minutes."]}}